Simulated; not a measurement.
{"title": "Selective deposition: a molecule's loss from a full layer of BuSH [butanethiol] on bare W(110), by heat", "notation": "A star marks what is bound to the surface. Where an atom or a bond is called the face's, it may be the layer's.", "scope": "Only a few sorts of loss were searched, and “the by-product” is whatever leaves the layer. The molecule's going back as it came isn't among them. What a scission leaves on the metal wasn't followed further. No other isomer of what leaves was searched.", "series": [{"series": "Selective deposition: a molecule's loss from a layer of BuSH [butanethiol] on each surface, by heat", "what_changes": "the surface"}, {"series": "Selective deposition: a molecule's loss from a layer of each inhibitor on bare W(110), by heat", "what_changes": "the inhibitor"}], "method": {"slab": "The slab was cut from the bulk crystal, with 4 atomic layers. The lowest 2 are held at the bulk's places. Its pattern was then repeated in a wider cell. It carries a layer of C₄H₉S from BuSH, held by S–W bonds (BuSH → C₄H₉S* + ½ H₂), with 9 in the cell, or 6.1 per nm². Learned potentials proposed that packing, and it's full by our own criterion. For each sort of loss up to three molecules were tried, from the half that the potential finds better held (or the nearest pairs, for a disulfide), and the easiest is given. A weaker one may go sooner, and the last ones later. For this record DFT relaxed all but the 42 held atoms of the slab's 210 (W₈₄C₃₆H₈₁S₉), in a periodic cell of 12.94 by 12.94 Å at 118° (1.48 nm²) that is 30 Å high.", "dft": "Plane-wave PAW DFT, with a cutoff of 510 eV (around which the plane waves fade out), a 2×2 mesh of k-points shifted from Γ by 0.5 and 0.5 of a step, Gaussian smearing of 0.2 eV and a dipole correction. Each gas is one molecule in a box, at the same cutoff. Structures were converged on r²SCAN+rVV10's own forces, to 0.03 eV/Å unless a doubt says otherwise, by our optimiser, in which a learned potential only chooses the next point. Each energy is then a single point with a search for lower electronic states, magnetic ones included. The values in optB88-vdW, rev-vdW-DF2 and RPBE are such single points on r²SCAN+rVV10's structures, and not those methods' own minima or saddles. RPBE has no dispersion term, so can put a state that dispersion binds, as it does a large adsorbed molecule, far too high.", "search_for_reactions": "The sorts of reaction were chosen by rule, from the molecule's groups and the face's sites. Each was searched with the potential PET-MAD (PET-MAD-S 1.6, learned from r²SCAN without spin), with D3(BJ) added, from many conformers at a few sites of each kind, by climbing from half-made bonds and by driving them. DFT followed the likeliest paths of the likeliest sorts, going by their tops and by how firmly their products are held. A product is its own path's unless its outcome says otherwise, and a lower one may lie at another site. A saddle has a negative curvature in DFT, and was followed down on both sides. No barrier was searched for between the layer and a path's own start. A lower path, or another reaction altogether, may exist.", "warnings": "The optimiser's points go through the program's interface for dynamics, which can warn of a trajectory's energy whenever the search jumps to an unrelated structure. A real change of electronic state at a given structure shows against its single point, and is then listed as a doubt.", "states": "All of these are r²SCAN+rVV10's, unless a key names another method. An atom's number is its place in the cell, and a bonded neighbour is any atom within about 1.3 times the sum of the covalent radii, which at a saddle can be a mere contact. Energies count from the surface before the step, with any arriving gas far away. An imaginary wavenumber is from DFT's curvature along a direction that the optimiser's model gave, so its size is a lower limit. The dipole is the whole cell's, and is positive where its positive end is on top. Lists of vibrations hold the other atoms still, and so can give a smaller imaginary one. Positions are those of the molecule and the atoms that hold it, with the vacuum along +z."}, "known_errors": ["This method's transition states missed our check against measurements: r²SCAN+rVV10 put 18 of 19, mostly of small molecules on silicon and metals, lower against the gas than experiments do, and was off by 0.38 eV on average (76% of their mean size, or 3.7 decades in a rate at 250 °C), and rev-vdW-DF2 by 0.30 eV (59%). A second check judged r²SCAN+rVV10's mean errors by pass marks that we fixed beforehand. Its measurements are mostly of small molecules, and its desorptions mostly of weakly bound ones, near 200 K. The 55 free-energy barriers to desorption from metals were 22% off, mostly too high, which passes, but is no better than guessing one value for all (rev-vdW-DF2 was 30% off, mostly too low, and misses). Without Au and Ag r²SCAN+rVV10's error is 32%, which would miss. The 31 on bare oxides and graphite were 18% off, which passes (rev-vdW-DF2 was 29% off, and misses). The 20 prefactors of desorption were 1.5 decades off, mostly too high, which only just passes, but is no better than guessing one value for all. The 16 free-energy barriers to a first reaction on metals were 26% off, mostly too low, which misses (rev-vdW-DF2 was 26% off, mostly too low, and misses). The 14 free-energy barriers to a layer's decomposition on metals were 51% off, mostly too high, which misses, and is no better than guessing one value for all (rev-vdW-DF2 was 50% off, and misses). The worst was four times too high, in a perfect layer that left its fragments no free site, and 3 more layers gave no value. The 10 chances that a precursor reacts at a collision were 4.2 decades off, too high in 8, which misses, and is no better than guessing one value for all (rev-vdW-DF2 was 4.0 decades off, too high in 8, and misses). About half of those references are our estimates from the dose that saturates a face, whereas the calculation is for its best site. The 12 chances that H₂ or CH₄ reacts at a collision with a metal were 1.6 decades off, too high in 12, which passes (rev-vdW-DF2 was 1.0 decades off, too high in 10, and passes). The 43 full layers' densities were 27% off, which misses. On metals the outcome was right for 42 of 43 molecules that react on heating, and 18 of 27 that leave whole, which misses. Another 5 of its slowest cases hadn't ended. No rate was checked for a precursor of Mo, Ru or Hf, on a native oxide, or for any precursor on a layer.", "Outside the rates, energies are electronic ones, extrapolated to no smearing, with no zero-point, thermal or entropy terms and no spin–orbit coupling. They hold for this slab and coverage, and the slab's size wasn't varied for this case.", "The layer is one small, perfect patch, and its neighbours' rearranging adds noise to every energy. A molecule beside a gap, a step or an earlier loss may go much sooner. One that has made further bonds to the face or to its neighbours, which this layer leaves out, may go much later.", "These are calculated steps on ideal slabs, and no forecast of whether or where a film grows, even where the methods agree. A rule that we built on such steps called 22 of 50 published cases of selective deposition rightly (44%), where always saying “no selectivity” gets 25."], "doubts": ["Some of these results are doubtful; see the notes after them."], "reactions": [{"sort": "S–C scission", "equation": "C₄H₉S* → C₄H₉* + S*", "reacting_bonds": {"where_the_path's_search_began": "with the C brought to a W atom bonded to two S and ten W, for the second molecule that was tried", "bonds_to_break": ["S201–C200"], "pairs_that_the_search_drew_together": ["C200–W76"]}, "outcome": "One saddle was found on the path. DFT relaxed another start to a lower form of the product than the path's end, and that gives the reaction energy. This path wasn't joined to it.", "values": [{"quantity": "energy of the highest saddle, from the surface before it", "eV": {"optB88-vdW": 0.48, "RPBE": 0.59}}, {"quantity": "reaction energy with all the products on the surface, from the surface before it"}], "states": [{"state": "the path's start", "is": "a minimum", "energy_eV": 0.0, "lengths_Å": {"S201–C200": 1.88, "C200–W76": 4.12}}, {"state": "the saddle", "is": "a saddle", "lengths_Å": {"S201–C200": 2.47, "C200–W76": 4.22}, "imaginary_wavenumber_per_cm": 143, "bonded_neighbours_Å": {"W76": "S201 2.42, S187 2.42, 10 W at 2.70 to 3.25", "C200": "H210 1.09, H209 1.09, C199 1.51", "S201": "W73 2.36, W76 2.42, W77 2.57, W72 2.99"}, "bader_charges_e": {"C200": -0.17, "S201": -0.83}, "work_function_eV": 2.69, "dipole_e_Å": 1.94}, {"state": "the path's end", "is": "a minimum", "energy_eV": -0.14, "lengths_Å": {"S201–C200": 3.1, "C200–W76": 3.91}, "bonded_neighbours_Å": {"W76": "S187 2.42, S201 2.43, 10 W at 2.65 to 3.26", "C200": "H210 1.09, H209 1.10, C199 1.53, W77 2.32", "S201": "W73 2.36, W72 2.41, W76 2.43, W77 2.98"}, "bader_charges_e": {"W76": 0.38, "C200": -0.33, "S201": -0.89}, "work_function_eV": 2.71, "dipole_e_Å": 1.92, "other_bonds_since_the_reactants": "W72–S201 and W77–C200 formed"}, {"state": "the products together on the surface", "bonded_neighbours_Å": {"W76": "S187 2.42, S201 2.45, 10 W at 2.67 to 3.24", "C200": "H210 1.09, H209 1.10, C199 1.53, W77 2.24", "S201": "W73 2.39, W72 2.41, W76 2.45"}, "bader_charges_e": {"W76": 0.38, "C200": -0.33, "S201": -0.9}, "work_function_eV": 2.7, "dipole_e_Å": 1.93}], "vibrations_at_its_top": {"method": "r²SCAN+rVV10, harmonic, with imaginary wavenumbers written as negative", "moving_atoms": "CH2SW", "zero_point_energy_less_the_reactants_eV": -0.06, "wavenumbers_per_cm": [3174, 3076, 1424, 1048, 820, 710, 556, 385, 307, 279, 247, 178, 138, 134, -78]}, "positions_Å": {"the saddle": "W72 7.72 0.56 12.64; W73 7.49 3.28 12.60; W76 10.27 1.60 12.71; W77 10.01 4.34 12.76; C199 9.28 3.86 16.97; C200 9.88 4.51 15.74; S201 8.91 2.69 14.38; H209 10.96 4.48 15.69; H210 9.46 5.49 15.51", "the products together on the surface": "W72 7.69 0.52 12.67; W73 7.53 3.32 12.60; W76 10.29 1.63 12.70; W77 10.03 4.35 12.89; C199 9.13 4.59 16.12; C200 10.26 4.34 15.12; S201 8.53 2.04 14.35; H209 10.61 3.32 15.27; H210 11.11 4.96 15.42"}}, {"sort": "loss of an alkene", "equation": "C₄H₉S* → C₄H₈ + SH*", "reacting_bonds": {"where_the_path's_search_began": "with a hydrogen going to an S atom bonded to one C and three W, for the second molecule that was tried", "bonds_to_form": ["H207–S201"], "bonds_to_break": ["S201–C200", "C199–H207"]}, "outcome": "Two saddles were found on the path.", "values": [{"quantity": "energy of the highest saddle, from the surface before it", "eV": {"optB88-vdW": 1.77, "rev-vdW-DF2": 1.75, "RPBE": 1.94}}, {"quantity": "largest rise to a saddle on the path itself, between the two states that give it in r²SCAN+rVV10", "definition": "The energy of saddle 2 less that of intermediate 2. It's the path's largest rise from a minimum to a later saddle.", "eV": {"r²SCAN+rVV10": 2.17, "optB88-vdW": 2.01, "RPBE": 1.73}}, {"quantity": "reaction energy with all the products on the surface, from the surface before it"}, {"quantity": "reaction energy with the by-product in the gas, from the surface before it"}, {"quantity": "desorption energy of the by-product, which includes the surface's relaxation afterwards, with no barrier searched for"}], "notes": ["Where two minima follow each other on the path, the saddle between them wasn't located. They can differ in conformation or in bonding."], "states": [{"state": "saddle 2", "is": "a saddle", "lengths_Å": {"H207–S201": 1.51, "S201–C200": 3.27, "C199–H207": 1.58}, "angles_deg": {"C200–S201–H207": 35, "C199–H207–S201": 159}, "imaginary_wavenumber_per_cm": 749, "bonded_neighbours_Å": {"C199": "H208 1.09, C200 1.36, C198 1.50", "C200": "H209 1.08, H210 1.09, C199 1.36", "S201": "H207 1.51, W73 2.36, W76 2.42, W72 2.46", "H207": "S201 1.51"}, "bader_charges_e": {"C199": -0.1, "C200": -0.09, "S201": -0.85, "H207": 0.14}, "work_function_eV": 2.52, "dipole_e_Å": 2.08, "other_bonds_since_the_reactants": "W72–S201 formed, and W77–S201 parted"}, {"state": "the path's end", "is": "a minimum", "lengths_Å": {"H207–S201": 1.38, "S201–C200": 3.26, "C199–H207": 2.63}, "bonded_neighbours_Å": {"C199": "H208 1.09, C200 1.33, C198 1.49", "C200": "H210 1.09, H209 1.09, C199 1.33", "S201": "H207 1.38, W73 2.40, W76 2.40, W72 2.47", "H207": "S201 1.38"}, "bader_charges_e": {"C199": -0.06, "C200": -0.06, "S201": -0.68, "H207": 0.0}, "work_function_eV": 2.5, "dipole_e_Å": 2.09, "other_bonds_since_the_reactants": "W72–S201 formed, and W77–S201 parted"}, {"state": "the surface after the step", "is": "a minimum", "lengths_Å": {"H207–S201": 1.39}, "bonded_neighbours_Å": {"S201": "H207 1.39, W73 2.42, W76 2.44, W72 2.89, W77 2.91", "H207": "S201 1.39"}, "bader_charges_e": {"S201": -0.65, "H207": -0.03}, "work_function_eV": 2.54, "dipole_e_Å": 2.06}]}], "notes_on_the_results": {"doubts": ["The layer is crowded, in that its weakest molecule gains 0.6 eV less than a lone one in r²SCAN+rVV10. Any one molecule's loss can relieve that, so a fast loss may only thin the layer.", "In C₄H₉S* → C₄H₉* + S* nothing was followed to the gas. Its products were reached by no joined path, and may still lie far above their lowest places. So the molecule may decompose nearly as fast as it crosses that top."]}, "run_times": ["r²SCAN+rVV10 relaxation, with the learned potential PET-MAD choosing the steps, 2 runs (198 to 210 atoms): 280 to 530 s each on 16 vCPUs (AMD EPYC).", "r²SCAN+rVV10 single point, with a search for lower electronic states, 11 runs (198 to 210 atoms): 1,722 to 5,827 s each on 16 vCPUs (Intel Xeon).", "search for the step's paths with the learned potential PET-MAD and D3(BJ), 2 runs (210 atoms): 3,069 to 3,191 s each on 32 vCPUs (Intel Xeon).", "r²SCAN+rVV10 search for saddles and their ends in the DFT code, with the learned potential PET-MAD choosing the steps, 2 runs (210 atoms): 8,284 to 10,337 s each on 16 vCPUs (Intel Xeon).", "rev-vdW-DF2 single point, with a search for lower electronic states (210 atoms): 557 s on 16 vCPUs (Intel Xeon).", "optB88-vdW single point, with a search for lower electronic states (210 atoms): 595 s on 16 vCPUs (AMD EPYC).", "RPBE single point, with a search for lower electronic states (210 atoms): 673 s on 16 vCPUs (AMD EPYC).", "rev-vdW-DF2 single points on 2 structures in the DFT code, with a search for lower electronic states (210 atoms): 1,597 s on 16 vCPUs (Intel Xeon).", "optB88-vdW single points on 2 structures in the DFT code, with a search for lower electronic states (210 atoms): 1,419 s on 16 vCPUs (AMD EPYC).", "RPBE single points on 2 structures in the DFT code, with a search for lower electronic states (210 atoms): 1,071 s on 16 vCPUs (AMD EPYC).", "r²SCAN+rVV10 relaxation of a molecule in the DFT code, with the learned potential PET-MAD choosing the steps (12 atoms): 26 s on 8 vCPUs (Intel Xeon).", "r²SCAN+rVV10 single point of a molecule in the DFT code, with a search for lower electronic states (12 atoms): 47 s on 8 vCPUs (Intel Xeon).", "rev-vdW-DF2 single point of a molecule in the DFT code, with a search for lower electronic states (12 atoms): 40 s on 8 vCPUs (Intel Xeon).", "optB88-vdW single point of a molecule in the DFT code, with a search for lower electronic states (12 atoms): 40 s on 8 vCPUs (Intel Xeon).", "RPBE single point of a molecule in the DFT code, with a search for lower electronic states (12 atoms): 20 s on 8 vCPUs (Intel Xeon).", "rev-vdW-DF2 single points on 5 structures in the DFT code, with a search for lower electronic states (210 atoms): 2,360 s on 16 vCPUs (AMD EPYC).", "optB88-vdW single points on 5 structures in the DFT code, with a search for lower electronic states (210 atoms): 3,665 s on 16 vCPUs (AMD EPYC).", "RPBE single points on 5 structures in the DFT code, with a search for lower electronic states (210 atoms): 3,173 s on 16 vCPUs (AMD EPYC).", "r²SCAN+rVV10 force constants by finite differences in the DFT code, 2 runs (210 atoms): 1,308 to 1,915 s each on 16 vCPUs (AMD EPYC)."]}